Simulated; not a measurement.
{"formula": "Cr2PdAu6", "space_group": "C2/m", "property": "Mössbauer parameters", "of": {"nucleus": "197Au"}, "method": {"name": "r²SCAN", "program": "dft", "known_error": "Those of linear gold(I) were 11 to 38% too small, and those of square-planar gold(III) up to 1.9 mm/s off, most of all where the measured one is near zero. These runs use the DFT code's usual PAW data, as the ground state did."}, "notes": ["The hyperfine field rests on the calculated magnetic order, leaves out its orbital and dipolar parts, which can be as large, and isn't given as a value. It has hardly been tested at this nucleus, and may be several times off.", "Spin–orbit coupling is left out, which can move the gradients at and beside Au. In our tests it moved some heavy elements' by next to nothing, and Bi's in Bi₂Se₃ by over half.", "The gradients are those of the magnetic state, whose order, uneven filling of the orbitals or slight distortion can give a site a gradient or an asymmetry that the structure's symmetry forbids.", "Where the asymmetry is near 1, the signs and Vzz's axis say little.", "The remaining notes are on the crystal's structure and ground state.", "r²SCAN can give a metal moments that are too large, or that the real one lacks, and can choose the wrong order."], "caution": "Some of these results are doubtful; see the notes after them.", "structure": {"cell": {"a": 12.277, "b": 4.004, "c": 6.47, "beta": 109.22}, "sites": [["Cr", "4i", 0.4442, 0, 0.6664], ["Pd", "2a", 0, 0, 0], ["Au", "4i", 0.1058, 0, 0.6671], ["Au", "4i", 0.2196, 0, 0.3358], ["Au", "4i", 0.3382, 0, 0.9987]], "relaxed_in": "r²SCAN", "starting_structure": "a calculated one from the Alexandria database"}, "values": {"sites": {"Au1": {"isomer_shift_mm_per_s": null, "quadrupole_splitting_mm_per_s": -0.44, "Vzz_1e21_V_per_m2": -3.69, "asymmetry": 0.88, "Vzz_axis": "at 29° to its shortest bond (to Au)", "contact_hyperfine_field_T": null}, "Au2": {"isomer_shift_mm_per_s": null, "quadrupole_splitting_mm_per_s": -0.47, "Vzz_1e21_V_per_m2": -4.11, "asymmetry": 0.74, "Vzz_axis": "at 45° to its shortest bond (to Au)", "contact_hyperfine_field_T": null}, "Au3": {"isomer_shift_mm_per_s": null, "quadrupole_splitting_mm_per_s": -0.48, "Vzz_1e21_V_per_m2": -4.25, "asymmetry": 0.58, "Vzz_axis": "along b", "contact_hyperfine_field_T": null}}}, "ground_state": {"method": "r²SCAN", "program": "dft", "energy_above_hull_meV_per_atom": 0, "magnetic_order": "antiferromagnetic"}, "notes_on_the_results": {"notes": ["The parameters are for atoms at rest. Velocities are for the γ ray of 77.3 keV. The splitting has the sign of eQVzz, for the ground level's tabulated quadrupole moment Q of +547 mb (Stone, IAEA, INDC(NDS)-0833, 2021). A site's number counts its element's sites in the structure's order.", "At Au1 the isomer shift comes out as +1.33 mm/s.", "At Au1, a coarser mesh of k-points changes the quadrupole splitting by 0.02 mm/s.", "At Au1 the calculation gives a contact hyperfine field of size 17.3 T.", "At Au2 the isomer shift comes out as +1.02 mm/s.", "At Au2 the calculation gives a contact hyperfine field of size 39.5 T.", "At Au3 the isomer shift comes out as +0.74 mm/s.", "At Au3 the calculation gives a contact hyperfine field of size 53.9 T.", "By Löwdin's projections in the DFT code, Au1's d orbitals hold 9.73 electrons, and dxy + dx²−y² − (dxz + dyz)/2 − dz² is 0.00, with z along the axis of Vzz; Au2's d orbitals hold 9.74 electrons, and dxy + dx²−y² − (dxz + dyz)/2 − dz² is 0.00, with z along the axis of Vzz; Au3's d orbitals hold 9.74 electrons, and dxy + dx²−y² − (dxz + dyz)/2 − dz² is 0.00, with z along the axis of Vzz. These counts move charge from anions to cations, so they compare only between sites with like neighbours, and to about 0.03 electron. A positive imbalance makes Vzz more positive, but uneven p orbitals, which aren't counted, often outweigh it.", "The isomer shift is against a source in Pt, from the density at the nucleus by a straight line that is fitted to the measured shifts of 12 sites. It misses those by nearly a fifth of their range, so the shift isn't given as a value."]}, "run_times": {"this_property": ["r²SCAN single point with electric field gradients (18 atoms, 735 k-points, spin-polarised): 6.1 min on 16 vCPUs (Intel Xeon).", "r²SCAN single point with electric field gradients on a coarser k-mesh as a check (18 atoms, 288 k-points, spin-polarised): 30 s on 16 vCPUs (Intel Xeon).", "r²SCAN single point (18 atoms, 288 k-points, spin-polarised): 61 s on 16 vCPUs (AMD EPYC).", "Together these used 2.0 vCPU-hours."]}}